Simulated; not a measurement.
{"formula": "YbCoB5O10", "space_group": "P2_1/c", "property": "band gap", "method": {"name": "HSE06, without phonons or spin–orbit coupling", "program": "dft", "known_error": "In our tests on 44 magnetic insulators of 3d metals, HSE06 missed the measured gap, mostly an edge of absorption, by 0.7 eV on average, and was usually too wide."}, "notes": ["HSE06 can hold up moments and open a false gap in a compound that is really a metal, as many with one d electron or a mixed valence are.", "Excitations within a partly filled d shell can absorb light far below this gap.", "Spin–orbit coupling, which is left out, splits a partly filled f shell, and may change this gap markedly.", "Coordinates of k are in the reciprocal axes of the conventional cell.", "The remaining notes are on the crystal's structure and ground state.", "r²SCAN binds trivalent Yb too weakly, by about 0.6 eV for each Yb atom beyond its usual error, and divalent YbCl₂ by 0.4, in our tests against measurement. It also puts Yb's filled 4f levels too high, which narrows the gap of a compound of divalent Yb or closes it.", "r²SCAN+U can choose the wrong magnetic order, or give one to a crystal that really has none."], "caution": "The crystal's structure or ground state is in some doubt; see the notes after the results.", "structure": {"cell": {"a": 8.485, "b": 7.597, "c": 12.191, "beta": 130.05}, "sites": [["Yb", "4e", 0.058, 0.1864, 0.2462], ["Co", "4e", 0.4681, 0.5977, 0.8683], ["B", "4e", 0.0815, 0.6763, 0.5996], ["B", "4e", 0.1503, 0.604, 0.9866], ["B", "4e", 0.2816, 0.0319, 0.0577], ["B", "4e", 0.3334, 0.5709, 0.2492], ["B", "4e", 0.4736, 0.1877, 0.9097], ["O", "4e", 0.024, 0.7336, 0.973], ["O", "4e", 0.1011, 0.113, 0.9235], ["O", "4e", 0.1143, 0.559, 0.8655], ["O", "4e", 0.1828, 0.6998, 0.2212], ["O", "4e", 0.2323, 0.5321, 0.6485], ["O", "4e", 0.3034, 0.5317, 0.117], ["O", "4e", 0.3093, 0.095, 0.7965], ["O", "4e", 0.3319, 0.6229, 0.5089], ["O", "4e", 0.4178, 0.1527, 0.4283], ["O", "4e", 0.4614, 0.1471, 0.144]], "relaxed_in": "r²SCAN+U (U = 2.3 eV on Co)", "starting_structure": "a measured one from the Crystallography Open Database"}, "values": {"band_gap_eV": 3.46, "gap_type": "direct", "valence_top_at": "zone-boundary point k = (0.5, 0.5, 0)", "conduction_bottom_at": "zone-boundary point k = (0.5, 0.5, 0)", "least_direct_gap_eV": 3.46, "band_gap_with_spin_orbit_eV": null, "sizes_of_the_largest_moments_within_atomic_spheres_μB": {"Co": 2.62, "Yb": 0.99}}, "ground_state": {"method": "r²SCAN+U", "program": "dft", "energy_above_hull_meV_per_atom": 2, "band_gap_eV": 0.46, "band_gap_with_spin_orbit_eV": 0.5, "magnetic_order": "antiferromagnetic", "kind_of_order_is_decided_in_this_method": false}, "notes_on_the_results": {"notes": ["The conduction bands are as low at the zone-boundary point k = (0, 0.5, 0.5), to within 0.01 eV.", "HSE06 with spin–orbit coupling isn't set up here for magnets. The change that the coupling makes in r²SCAN+U would leave a gap of 3.51 eV, but what it does to this partly filled shell there needn't hold in HSE06.", "The remaining notes are on the crystal's structure and ground state.", "The magnetic order is undecided, since the lowest states are too close to rank with confidence.", "The gap depends on the order: in r²SCAN+U and on the same k-points, another state, with a net moment of 2.0 μB per formula unit, has a gap that is 0.07 eV narrower.", "The ground state's band edges weren't searched for again with spin–orbit coupling, so its gap with that may be too wide."]}, "run_times": {"this_property": ["HSE06 single point with band energies (68 atoms, 12 k-points, bands at 6 k-points, spin-polarised): 34 min on 32 vCPUs (AMD EPYC)."]}}